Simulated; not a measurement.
{"formula": "CsMnF3", "space_group": "P6_3/mmc", "property": "band gap and magnetic moments under pressure", "method": {"name": "r²SCAN+U (U = 1.7 eV on Mn), from cells of slightly less and more volume with the shape and atoms relaxed, at 0 K", "program": "dft", "known_error": "In our tests of r²SCAN on nine mostly stiff crystals without moments, the gap's dE/d ln V was on average 1.0 eV from the measured one and its dE/dP 7 meV per GPa, though a soft crystal's error per GPa can be many times that, and those tests say nothing of a magnet's slopes."}, "notes": ["The remaining notes are on the crystal's structure and ground state.", "In our tests on five chlorides and bromides, the gap in r²SCAN with a U was up to 1.5 eV too narrow. We have tested no fluoride, whose gap may be several eV too narrow.", "r²SCAN+U can choose the wrong magnetic order, or give one to a crystal that really has none."], "values": {"gap_slope_with_pressure_meV_per_GPa": 45.1, "gap_slope_with_log_volume_eV": -2.52, "least_direct_gap_slope_with_log_volume_eV": -2.53, "log_moment_slope_with_log_volume": 0.06, "hydrostatic_bulk_modulus_GPa": 55.8}, "structure": {"cell": {"a": 6.235, "c": 15.131}, "sites": [["Cs", "2b", 0, 0, 0.25], ["Cs", "4f", "1/3", "2/3", 0.0975], ["Mn", "2a", 0, 0, 0], ["Mn", "4f", "1/3", "2/3", 0.6515], ["F", "6h", 0.5222, 0.0444, 0.25], ["F", "12k", 0.1654, 0.3308, 0.5791]], "relaxed_in": "r²SCAN+U (U = 1.7 eV on Mn)", "starting_structure": "a calculated one from the Materials Project"}, "ground_state": {"method": "r²SCAN+U", "program": "dft", "energy_above_hull_meV_per_atom": 0, "band_gap_eV": 4.69, "magnetic_order": "antiferromagnetic"}, "notes_on_the_results": {"notes": ["With 2% less and more volume (steps of 0.02 in ln V), and the shape and atoms relaxed, in the same magnetic order, the pressure changes by +1.17 and −1.06 GPa, which is a bulk modulus of 55.8 GPa. Each 1% of volume changes a by 0.35% and c by 0.29%.", "The r²SCAN+U gap changes by +53 meV when squeezed and by −48 meV when stretched, so dE/d ln V is −2.52 eV and dE/dP is 45.1 meV per GPa.", "The gap stays direct, so the least direct gap has nearly the same slope.", "The integral of the spin density's size, which is 0.97 μB per atom, changes by −0.12% when squeezed and by +0.11% when stretched, so d ln m/d ln V is 0.06."]}, "run_times": {"this_property": ["r²SCAN+U relaxation in a fixed cell, 5 runs (30 atoms, 108 k-points, spin-polarised): from 27 s (2 steps) to 1.7 min (4 steps) on 16 vCPUs (Intel Xeon), summing to 5.1 min.", "r²SCAN+U single point with band energies, 3 runs (30 atoms, 108 k-points, spin-polarised): from 24 s (bands at 21 k-points) to 48 s (bands at 22 k-points) on 16 vCPUs, summing to 1.8 min.", "Together these used 1.9 vCPU-hours."]}}